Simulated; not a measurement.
{"formula": "ZnSO4·7H2O", "space_group": "P2_12_12_1", "property": "the elastic constants, and the bulk, shear and Young's moduli", "method": {"name": "small strains, starting from the crystal as relaxed in BLYP", "program": "our DFT code", "run_in": "BLYP", "as_run": ["Our DFT code strained the relaxed crystal, in BLYP."], "in_general": "The cell is strained slightly along each independent direction, its atoms are relaxed, and the elastic constants are read from the stresses, in the ground state's own method and magnetic order. The moduli are Hill's means for a dense polycrystal at 0 K. They say how a perfect crystal gives at first, and nothing of when it yields or breaks. Our DFT code, VASP or ABINIT gives the forces and stresses, and our own scripts fit the constants to them. Outside our DFT code they also relax the atoms, and they correct VASP's stress for its cutoff.", "caveats": ["The moduli of chains, molecules or separate atoms can depend strongly on how dispersion forces are treated. In our tests on seven such crystals, rVV10 multiplied r²SCAN's bulk modulus by 1.0 to 2.1, most in a noble gas and least in those with hydrogen bonds."]}, "notes": ["Our DFT code strained the relaxed crystal, in BLYP.", "The moduli of chains, molecules or separate atoms can depend strongly on how dispersion forces are treated. In our tests on seven such crystals, rVV10 multiplied r²SCAN's bulk modulus by 1.0 to 2.1, most in a noble gas and least in those with hydrogen bonds."], "structure": {"cell": {"a": 6.887, "b": 12.152, "c": 12.453}, "sites": [["Zn", "4a", 0.0372, 0.0814, 0.3914], ["H", "4a", -0.0179, 0.5151, 0.3739], ["H", "4a", 0.025, 0.8968, 0.5239], ["H", "4a", 0.033, 0.6368, 0.8948], ["H", "4a", 0.04, 0.5622, 0.4872], ["H", "4a", 0.1001, 0.2665, 0.2758], ["H", "4a", 0.1297, 0.7646, 0.2009], ["H", "4a", 0.1066, 0.9039, -0.0056], ["H", "4a", 0.2288, 0.5853, 0.9439], ["H", "4a", 0.1766, 0.7807, 0.9649], ["H", "4a", 0.1991, 0.882, 0.4421], ["H", "4a", 0.1929, 0.4208, 0.725], ["H", "4a", 0.1999, 0.9198, 0.7233], ["H", "4a", 0.2422, 0.5433, 0.6851], ["H", "4a", 0.2565, 0.9549, 0.2437], ["S", "4a", 0.0029, 0.2183, 0.8189], ["O", "4a", -0.0016, 0.2404, 0.3258], ["O", "4a", 0.0115, 0.3423, 0.8227], ["O", "4a", 0.0521, 0.4969, 0.4407], ["O", "4a", 0.0708, 0.1706, 0.923], ["O", "4a", 0.0735, 0.9205, 0.4535], ["O", "4a", 0.1143, 0.6322, 0.9599], ["O", "4a", 0.1331, 0.1773, 0.7282], ["O", "4a", 0.2011, 0.6814, 0.7036], ["O", "4a", 0.1936, 0.0285, 0.2419], ["O", "4a", 0.2026, 0.8594, 0.9539], ["O", "4a", 0.2339, 0.5363, 0.1718]], "relaxed_in": "BLYP", "starting_structure": "a measured one from the Crystallography Open Database"}, "values": {"bulk_modulus_in_GPa": 22, "shear_modulus_in_GPa": 11, "Young's_modulus_in_GPa": 28}, "notes_on_the_results": {"notes": ["Elastic constants in GPa (atoms relaxed under strains of about 1%, x along a and y in the plane of a and b): C₁₁ = 35.4, C₁₂ = 16.9, C₁₃ = 15.1, C₂₂ = 40.2, C₂₃ = 14.6, C₃₃ = 29.3, C₄₄ = 10.2, C₅₅ = 9.8, C₆₆ = 16.2.", "A polycrystal, by Hill's mean: bulk modulus 21.8 GPa, shear modulus 10.9 GPa, Young's modulus 27.9 GPa, Poisson's ratio 0.29."]}, "run_times": {"this_calculation": ["Our DFT code, BLYP relaxation in a fixed cell for the elastic constants, 7 runs (108 atoms, 24 k-points): from 35 s (1 step) to 2.0 min (6 steps) on 16 vCPUs, summing to 8.4 min."]}}